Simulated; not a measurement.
{"formula": "Ba3V2O8", "space_group": "R-3m", "property": "the optical frequencies, with the atoms that move in each", "method": {"name": "lattice dynamics at Γ, starting from the crystal as relaxed in rev-vdW-DF2", "program": "VASP 6.6.1", "run_in": "rev-vdW-DF2", "as_run": ["VASP calculated the vibrations at Γ from displacements in rev-vdW-DF2, for the relaxed crystal."], "in_general": "The harmonic frequencies at the zone centre of the primitive cell are calculated in the ground state's own method and magnetic order, for a metal or an insulator. They leave out the longitudinal shift, anharmonicity and the rest of the zone, so they can't show that a crystal is stable. Against 15 or more crystals' measurements, r²SCAN's and HSE06's highest frequency was typically 2 or 3% off, more if soft. Our DFT code gives the force constants, or VASP the forces on displaced atoms, from which our own scripts take them. The scripts impose the crystal's symmetry and the acoustic sum rule, and find the modes."}, "notes": ["VASP calculated the vibrations at Γ from displacements in rev-vdW-DF2, for the relaxed crystal."], "values": {"lowest_optical_vibration_at_Γ_in_cm⁻¹": 38, "highest_vibration_at_Γ_without_the_longitudinal_shift_in_cm⁻¹": 848}, "structure": {"cell": {"a": 5.776, "c": 21.333}, "sites": [["Ba", "3a", 0, 0, 0], ["Ba", "6c", 0, 0, 0.2051], ["V", "6c", 0, 0, 0.4072], ["O", "6c", 0, 0, 0.3272], ["O", "18h", 0.1621, 0.8379, 0.5654]], "relaxed_in": "rev-vdW-DF2", "starting_structure": "a measured one from the Crystallography Open Database"}, "notes_on_the_results": {"notes": ["Optical vibrations at Γ in cm⁻¹, each with the element that has the largest share of its kinetic energy: 38 (×2, 65% Ba), 91 (100% O), 102 (×2, 96% Ba), 103 (×2, 53% Ba), 107 (92% Ba), 115 (100% O), 129 (×2, 58% O), 134 (99% Ba), 163 (×2, 76% O), 164 (36% Ba), 165 (×2, 98% O), 181 (50% V), 319 (×2, 100% O), 335 (×2, 87% O), 347 (×2, 84% O), 366 (79% O), 368 (×2, 79% O), 407 (90% O), 779 (×2, 64% O), 783 (×2, 64% O), 806 (75% O), 828 (65% O), 837 (100% O), 848 (93% O). In a polar crystal these are the transverse frequencies.", "Each element's frequency in cm⁻¹, if one of its atoms moved in every primitive cell, all in step, with the other atoms held, as a root mean square over sites and directions: Ba 100, V 506 and O 461. The root mean square of all the frequencies at Γ, with the three acoustic ones as zero, is 415 cm⁻¹."]}, "run_times": {"this_calculation": ["VASP, rev-vdW-DF2 forces in one displaced cell for Γ phonons, 11 runs (13 atoms, 4×4×4 k-mesh): 2.5 to 4.5 min each on 16 vCPUs, summing to 38 min."]}}